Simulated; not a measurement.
{"material": "amorphous SiO₂/largely crystalline HfO₂ with an oxide layer of 50% Ce and 50% Nb", "family": "dipole layers between amorphous silica and largely crystalline hafnia", "design": {"dopant": "Nb", "codopant": "Ce", "share": 50}, "added_cations_1e14_per_cm2": {"Ce": 3.63, "Nb": 3.63}, "method": "Learned potentials made this structure. NEP89 quenched the two films, and PET-MAD relaxed them, and then, with every mass set to 25 u, melted the middle of the stack at 5000 K, held it at 3200 K for 4.5 ps, cooled it to 1400 K in 9 ps and then to 100 K, and relaxed it. r²SCAN at 500 eV (PAW, Γ point, dipole correction) then relaxed it for up to 12 steps, towards 0.12 eV/Å. Atoms tagged 0 stayed where the potentials put them, and those tagged 2 moved as one body. The undoped stacks' and crystalline oxides' values were calculated beforehand in the DFT code, with the same PAW files. A threshold shift is the vacuum step of a blank, which is the same stack with a layer of HfO₂, less this stack's.", "check_against_measurements": "This method missed its check: for six elements, differences between mean shifts were 0.32 V off, where 0.25 was allowed and predicting no change gives 0.44. That supports a large change's direction, and not its size. The other quantities are unchecked. No measured shift was compared for Ce. No measured shift was compared for Nb.", "limits": "There is no silicon channel, gate metal or fixed charge, and the layer was put at the interface by hand. The potentials have no explicit long-range electrostatics. PET-MAD's energies favour large dipoles more than r²SCAN's do, so it probably exaggerates differences between layers. The slab's free faces can set its gap. The melt's height is fixed by an assumed volume for each oxide, which the added thickness mostly repeats.", "note": "This is one small glass. Its step scatters from glass to glass by 0.6 to 1.2 V, depending on the layer, so only the mean of many is a prediction. A state's shares are as the DFT code divides it among the atoms, and another division would give other shares.", "zero_of_the_shifts": "The blank only adds HfO₂ to HfO₂, which should shift nothing, yet its vacuum step lies 0.26 ± 0.05 V from that of the stack with no layer, for an unknown cause. So the zero of these shifts is unsure by about that much, and those from the blank were mostly more negative than the measured ones.", "threshold_shift_of_all_cells_V": {"mean": -0.477, "standard_error": 0.052, "cells": 123, "mean_from_the_stack_with_no_layer": -0.204}, "r2SCAN": {"vacuum_step_hafnia_less_silica_eV": -1.157, "slab_gap_eV": 1.109, "highest_filled_state_shares": {"O": 0.95, "Si": 0.0, "Hf": 0.05, "Ce": 0.0, "Nb": 0.0}, "lowest_empty_state_shares": {"O": 0.04, "Si": 0.0, "Hf": 0.0, "Ce": 0.95, "Nb": 0.0}, "threshold_shift_V": -0.392, "largest_force_left_eV_per_angstrom": 0.082, "dopants": {"Ce": {"effective_coordination_number": 4.83, "oxygen_bond_angstrom": 2.226, "share_of_its_oxygens_on_Si": 0.39, "share_of_its_oxygens_on_Hf": 0.44}, "Nb": {"effective_coordination_number": 4.84, "oxygen_bond_angstrom": 1.933, "share_of_its_oxygens_on_Si": 0.05, "share_of_its_oxygens_on_Hf": 0.63}}, "Si_O_Si_bridges": 43, "oxygens_on_one_Si": 10, "O_O_bonds": 0}, "structure_from_the_learned_potentials": {"cell_angstrom": [10.5, 10.5, 30.0], "elements": "O O Si O O O O O O O Si O O O Si Si O O Si Si O O Si Si O O Si O Si Si O Si Si Si Si Si O Si Si O Si O Si O O O O O Si O O O O O O Si O O O O O O O Si O O Si O O O O O Hf O O Hf O O O O O Hf Hf Hf O Hf O O O O Hf O O O Hf O O Hf Hf O O O O O O O Hf O O O Hf Hf Hf O O O O O O O O Hf O O O Hf Hf Hf O Hf O Hf O O Hf O O O O Hf Hf Hf O O O O Ce O O O O O O O Nb O Nb Ce O O O O Nb Ce O Ce O O Nb O", "tags": "01011101001011010000100101111100011100000000010100001111011111011111100021121221221111222221221111221121121221112112212122112112122221121122122111111111111111111111111111", "positions_angstrom": [[8.918, 8.432, 8.48], [3.392, 0.319, 12.476], [9.775, 1.052, 7.246], [7.852, 10.028, 10.243], [0.976, 5.517, 14.749], [5.586, 0.327, 11.142], [4.837, 8.443, 8.078], [9.886, 8.454, 10.905], [6.283, 1.078, 8.694], [0.777, 1.049, 6.659], [0.375, 5.079, 13.276], [5.702, 6.305, 5.649], [0.534, 0.532, 11.297], [5.316, 6.34, 10.035], [7.134, 6.383, 6.522], [3.453, 7.306, 15.515], [3.78, 4.45, 5.394], [2.109, 9.531, 5.534], [1.842, 8.138, 6.375], [5.511, 2.351, 8.048], [10.174, 6.436, 12.684], [2.535, 3.349, 7.348], [4.111, 5.93, 6.045], [8.366, 3.469, 10.513], [6.579, 3.515, 7.825], [6.033, 6.384, 12.446], [0.239, 1.626, 10.163], [2.746, 0.314, 15.349], [4.551, 7.017, 12.593], [8.545, 8.581, 10.028], [4.159, 5.885, 7.669], [8.142, 3.76, 7.547], [2.794, 3.078, 8.917], [2.263, 5.376, 11.072], [10.297, 2.578, 14.402], [0.422, 7.485, 11.641], [8.94, 2.442, 6.947], [2.239, 0.499, 6.232], [9.228, 8.556, 6.889], [8.087, 7.658, 6.12], [5.133, 6.892, 8.512], [8.111, 5.044, 6.522], [3.501, 2.99, 6.084], [4.367, 2.756, 9.117], [4.866, 2.257, 6.574], [1.289, 6.6, 10.591], [2.849, 6.98, 5.726], [7.542, 4.747, 11.15], [3.508, 9.333, 8.407], [3.264, 0.193, 7.513], [6.653, 6.576, 8.064], [2.259, 8.384, 7.944], [7.627, 7.372, 10.556], [1.368, 8.405, 12.56], [9.854, 2.854, 10.849], [4.244, 9.975, 11.393], [0.204, 7.961, 6.432], [2.63, 4.465, 9.806], [7.401, 2.179, 10.7], [3.066, 3.61, 14.392], [4.568, 8.496, 11.944], [3.465, 6.038, 11.922], [8.663, 4.085, 9.058], [6.812, 0.758, 10.204], [3.485, 9.754, 9.955], [3.189, 5.828, 19.18], [6.686, 6.145, 10.992], [1.682, 2.098, 9.537], [4.187, 8.246, 16.669], [9.102, 10.183, 6.637], [2.8, 1.732, 5.301], [9.939, 0.973, 8.866], [10.269, 7.954, 24.272], [5.195, 10.251, 20.986], [8.442, 2.703, 21.017], [6.768, 2.706, 24.275], [1.468, 4.773, 20.863], [1.521, 4.0, 24.646], [3.268, 1.231, 22.885], [10.011, 5.744, 19.382], [10.267, 9.206, 22.689], [3.269, 2.705, 24.272], [4.612, 7.039, 18.304], [10.312, 9.168, 20.575], [1.055, 4.672, 17.745], [9.624, 3.661, 17.438], [8.519, 1.561, 24.699], [3.268, 6.482, 22.887], [6.77, 6.481, 22.886], [8.517, 9.25, 24.647], [8.519, 5.369, 23.174], [8.556, 10.426, 21.065], [10.27, 6.484, 22.883], [1.518, 1.559, 24.697], [4.731, 2.156, 18.321], [9.116, 5.62, 16.984], [5.104, 5.017, 21.161], [8.483, 1.347, 19.506], [3.269, 7.955, 24.274], [5.018, 1.559, 24.698], [9.8, 3.913, 13.601], [3.46, 0.438, 18.298], [10.268, 1.232, 22.886], [8.026, 3.537, 15.981], [0.351, 3.039, 15.894], [5.019, 6.809, 24.699], [8.099, 6.454, 18.815], [6.768, 9.205, 22.69], [10.268, 3.956, 22.692], [3.561, 2.152, 20.148], [6.917, 9.117, 20.467], [9.927, 4.104, 20.634], [6.77, 7.954, 24.273], [8.653, 7.958, 20.233], [10.342, 9.528, 16.075], [5.014, 4.0, 24.647], [8.515, 4.001, 24.649], [3.606, 8.527, 19.253], [6.769, 1.232, 22.887], [3.423, 2.909, 16.892], [8.521, 6.809, 24.699], [5.018, 0.119, 23.174], [2.038, 8.075, 15.297], [10.062, 10.248, 18.85], [3.268, 3.955, 22.689], [3.446, 4.122, 20.486], [6.742, 3.85, 20.446], [1.517, 0.119, 23.171], [1.072, 7.639, 20.401], [5.018, 5.369, 23.174], [5.018, 9.249, 24.647], [8.517, 0.12, 23.174], [6.768, 3.954, 22.691], [4.293, 7.163, 14.177], [3.363, 10.283, 20.218], [1.517, 9.25, 24.645], [7.399, 10.089, 18.789], [8.264, 5.279, 21.072], [3.269, 9.204, 22.689], [10.269, 2.705, 24.275], [2.218, 4.296, 16.115], [1.518, 5.37, 23.174], [1.517, 6.809, 24.699], [1.071, 7.527, 17.665], [8.653, 8.024, 17.492], [5.806, 4.604, 14.909], [2.217, 9.666, 16.929], [1.068, 1.919, 13.682], [5.782, 1.769, 16.594], [6.407, 6.218, 17.324], [5.012, 3.997, 19.007], [7.584, 10.242, 15.874], [6.534, 2.003, 19.486], [8.699, 1.538, 17.41], [8.855, 9.881, 17.232], [10.159, 2.729, 19.176], [7.153, 5.322, 15.765], [10.093, 7.174, 15.716], [1.429, 4.533, 12.188], [6.231, 7.414, 19.528], [8.177, 6.606, 14.811], [3.396, 5.936, 16.408], [7.406, 1.622, 15.503], [4.214, 2.071, 14.776], [6.3, 1.69, 14.058], [1.369, 10.426, 13.168], [1.494, 10.383, 20.999], [7.903, 4.335, 18.809], [1.308, 6.357, 19.063], [9.111, 1.511, 14.502]]}, "structure_after_r2SCAN": {"cell_angstrom": [10.5, 10.5, 30.0], "elements": "O O Si O O O O O O O Si O O O Si Si O O Si Si O O Si Si O O Si O Si Si O Si Si Si Si Si O Si Si O Si O Si O O O O O Si O O O O O O Si O O O O O O O Si O O Si O O O O O Hf O O Hf O O O O O Hf Hf Hf O Hf O O O O Hf O O O Hf O O Hf Hf O O O O O O O Hf O O O Hf Hf Hf O O O O O O O O Hf O O O Hf Hf Hf O Hf O Hf O O Hf O O O O Hf Hf Hf O O O O Ce O O O O O O O Nb O Nb Ce O O O O Nb Ce O Ce O O Nb O", "tags": "01011101001011010000100101111100011100000000010100001111011111011111100021121221221111222221221111221121121221112112212122112112122221121122122111111111111111111111111111", "positions_angstrom": [[8.918, 8.432, 8.48], [3.343, 0.346, 12.479], [9.775, 1.052, 7.246], [7.828, 10.04, 10.235], [0.746, 5.499, 14.731], [5.56, 0.338, 11.143], [4.837, 8.443, 8.078], [9.844, 8.491, 10.915], [6.283, 1.078, 8.694], [0.777, 1.049, 6.659], [0.237, 5.08, 13.221], [5.702, 6.305, 5.649], [0.5, 0.517, 11.257], [5.302, 6.343, 10.032], [7.134, 6.383, 6.522], [3.222, 7.255, 15.457], [3.78, 4.45, 5.394], [2.109, 9.531, 5.534], [1.842, 8.138, 6.375], [5.511, 2.351, 8.048], [10.074, 6.45, 12.625], [2.535, 3.349, 7.348], [4.111, 5.93, 6.045], [8.357, 3.481, 10.516], [6.579, 3.515, 7.825], [5.95, 6.383, 12.449], [0.235, 1.637, 10.142], [2.506, 0.243, 15.304], [4.461, 7.021, 12.571], [8.511, 8.594, 10.02], [4.159, 5.885, 7.669], [8.142, 3.76, 7.547], [2.794, 3.078, 8.917], [2.181, 5.378, 11.033], [10.069, 2.559, 14.323], [0.371, 7.473, 11.589], [8.94, 2.442, 6.947], [2.239, 0.499, 6.232], [9.228, 8.556, 6.889], [8.087, 7.658, 6.12], [5.133, 6.892, 8.512], [8.111, 5.044, 6.522], [3.501, 2.99, 6.084], [4.367, 2.756, 9.117], [4.866, 2.257, 6.574], [1.172, 6.559, 10.512], [2.849, 6.98, 5.726], [7.53, 4.768, 11.152], [3.508, 9.333, 8.407], [3.264, 0.193, 7.513], [6.653, 6.576, 8.064], [2.259, 8.384, 7.944], [7.585, 7.398, 10.574], [1.384, 8.34, 12.484], [9.85, 2.855, 10.835], [4.213, 9.996, 11.405], [0.204, 7.961, 6.432], [2.596, 4.455, 9.798], [7.387, 2.193, 10.707], [2.811, 3.61, 14.37], [4.528, 8.528, 11.992], [3.39, 6.078, 11.833], [8.663, 4.085, 9.058], [6.791, 0.772, 10.21], [3.472, 9.747, 9.961], [2.869, 5.777, 19.163], [6.654, 6.158, 11.006], [1.69, 2.086, 9.538], [3.945, 8.209, 16.604], [9.102, 10.183, 6.637], [2.8, 1.732, 5.301], [9.939, 0.973, 8.866], [9.909, 7.867, 24.226], [4.836, 10.166, 20.925], [8.101, 2.63, 20.973], [6.408, 2.619, 24.229], [1.124, 4.713, 20.799], [1.162, 3.912, 24.601], [2.909, 1.144, 22.839], [9.674, 5.67, 19.33], [9.907, 9.118, 22.643], [2.909, 2.617, 24.227], [4.276, 6.991, 18.252], [9.957, 9.105, 20.541], [0.749, 4.627, 17.708], [9.309, 3.612, 17.396], [8.159, 1.473, 24.653], [2.909, 6.394, 22.841], [6.41, 6.394, 22.841], [8.157, 9.162, 24.601], [8.159, 5.281, 23.128], [8.197, 10.362, 21.013], [9.91, 6.396, 22.837], [1.158, 1.471, 24.651], [4.433, 2.085, 18.248], [8.777, 5.557, 16.946], [4.753, 4.924, 21.115], [8.152, 1.288, 19.455], [2.909, 7.868, 24.228], [4.658, 1.471, 24.652], [9.651, 3.905, 13.486], [3.145, 0.396, 18.23], [9.908, 1.145, 22.84], [7.734, 3.492, 15.936], [0.06, 3.042, 15.831], [4.659, 6.721, 24.653], [7.761, 6.398, 18.784], [6.408, 9.117, 22.644], [9.908, 3.868, 22.646], [3.228, 2.053, 20.102], [6.565, 9.054, 20.421], [9.574, 4.04, 20.587], [6.41, 7.866, 24.228], [8.3, 7.891, 20.194], [10.06, 9.438, 16.073], [4.654, 3.912, 24.602], [8.155, 3.914, 24.603], [3.198, 8.506, 19.128], [6.409, 1.144, 22.841], [3.112, 2.836, 16.836], [8.161, 6.721, 24.653], [4.659, 0.031, 23.128], [1.798, 8.014, 15.247], [9.725, 10.181, 18.811], [2.908, 3.868, 22.643], [3.103, 4.031, 20.44], [6.403, 3.769, 20.41], [1.157, 0.032, 23.126], [0.713, 7.578, 20.356], [4.658, 5.282, 23.129], [4.658, 9.162, 24.601], [8.157, 0.033, 23.128], [6.408, 3.866, 22.645], [4.104, 7.102, 14.147], [3.008, 10.271, 20.174], [1.157, 9.162, 24.599], [7.073, 10.008, 18.721], [7.902, 5.207, 21.022], [2.909, 9.116, 22.644], [9.909, 2.618, 24.229], [1.94, 4.252, 16.1], [1.158, 5.282, 23.129], [1.157, 6.721, 24.653], [0.765, 7.444, 17.613], [8.334, 7.95, 17.451], [5.546, 4.559, 14.878], [1.965, 9.58, 16.896], [0.85, 1.848, 13.68], [5.504, 1.742, 16.532], [6.093, 6.161, 17.273], [4.659, 3.91, 18.961], [7.32, 10.194, 15.788], [6.207, 1.926, 19.424], [8.385, 1.47, 17.347], [8.53, 9.813, 17.2], [9.824, 2.667, 19.13], [6.888, 5.289, 15.728], [9.834, 7.121, 15.707], [1.348, 4.566, 12.176], [5.872, 7.364, 19.484], [7.963, 6.573, 14.782], [3.129, 5.904, 16.386], [7.138, 1.579, 15.433], [3.941, 2.04, 14.71], [6.006, 1.666, 14.003], [1.292, 10.372, 13.104], [1.135, 10.317, 20.946], [7.581, 4.263, 18.77], [0.983, 6.283, 19.046], [8.828, 1.552, 14.419]]}, "run_times": ["melt and quench of 2 cells with the learned potential PET-MAD, 64 runs (170 atoms): 2,594 to 6,460 s each on 4 vCPUs (AMD EPYC, Intel Xeon).", "r²SCAN relaxation, 128 runs (170 atoms): 470 to 13,228 s each on 16 vCPUs (AMD EPYC, Intel Xeon).", "HSE06 single point, 4 runs (170 atoms): 803 to 1,091 s each on 16 vCPUs (AMD EPYC)."]}